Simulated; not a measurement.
{"formula": "MnCr2F8", "space_group": "I-42m", "property": "refractive index and optical absorption", "method": {"name": "r²SCAN+U by independent particles, moved to HSE06's gap, without excitons, local fields, phonons or spin–orbit coupling", "program": "dft", "known_error": "We have no test on magnets, and in our tests on 54 other crystals with direct gaps over 1.2 eV, it missed the refractive index measured below the gap by 3% on average."}, "notes": ["In a magnet one shift for all transitions is crude, and those within an ion's own shell, which colour many such crystals, are missing.", "The onsets share the error of HSE06's gap. In our tests on 44 magnetic insulators of 3d metals, HSE06 missed the measured gap, mostly an edge of absorption, by 0.7 eV on average, and was usually too wide.", "Coordinates of k are in the reciprocal axes of the conventional cell.", "The remaining notes are on the crystal's structure and ground state.", "In our tests on five chlorides and bromides, the gap in r²SCAN with a U was up to 1.5 eV too narrow. We have tested no fluoride, whose gap may be several eV too narrow.", "r²SCAN+U can choose the wrong magnetic order, or give one to a crystal that really has none."], "caution": "The crystal's structure or ground state is in some doubt; see the notes after the results.", "structure": {"cell": {"a": 4.639, "c": 11.409}, "sites": [["Mn", "2a", 0, 0, 0], ["Cr", "4e", 0, 0, 0.3147], ["F", "8i", 0.2049, 0.2049, 0.1889], ["F", "8i", 0.2131, 0.2131, 0.4237]], "relaxed_in": "r²SCAN+U (U = 1.7 eV on Mn and 1 eV on Cr)", "starting_structure": "a calculated one from the Open Quantum Materials Database"}, "values": {"refractive_index_at_long_wavelengths": 1.63, "electronic_permittivity": 2.67, "refractive_index_at_589_nm": 1.66, "refractive_index_at_589_nm_by_polarisation": {"across c": 1.66, "along c": 1.65}, "birefringence_at_long_wavelengths": 0.012, "birefringence_at_589_nm": 0.014, "abbe_number": 37, "onset_of_direct_absorption_at_1_per_μm_eV": 4.58, "onset_above_band_gap_eV": 0.11, "onset_of_direct_absorption_at_10_per_μm_eV": 4.75, "direct_absorption_at_589_nm_per_μm": 0, "efficiency_of_an_ideal_solar_cell_0.5_μm_thick_by_direct_absorption_percent": 0.0}, "ground_state": {"method": "r²SCAN+U", "program": "dft", "energy_above_hull_meV_per_atom": 42, "magnetic_order": "ferromagnetic", "kind_of_order_is_decided_in_this_method": false}, "notes_on_the_results": {"notes": ["Every transition is moved up by 1.45 eV, which makes the least direct gap 4.54 eV, as in HSE06. The band gap in HSE06 is 4.46 eV, and without phonons nothing is absorbed between the two.", "The transition across r²SCAN+U's least direct gap, at a point near k = (0.24, 0.24, 0), is weak: its Kane energy 2|p|²/m is 0.03 eV, as a mean over polarisations (0.00 across c and 0.10 along c). That is summed over the 2 transitions within about 0.03 eV of the lowest. No transition at that point up to 3.0 eV higher has a mean Kane energy of 1 eV.", "The polarisations' onsets lie close together: their spread, from where one reaches 1 per μm to where all do, is 0.03 eV.", "Up to 12 eV, the mean ε₂, smoothed, has peaks of 1.8 at 5.7 eV, 2.7 at 9.2 eV and 3.1 at 10.1 eV.", "The remaining notes are on the crystal's structure and ground state.", "The magnetic order is undecided, since the lowest states are too close to rank with confidence.", "The gap depends on the order: in r²SCAN+U and on the same k-points, another state, with opposed spins and no net moment, has a gap that is 0.22 eV wider."]}, "run_times": {"this_property": ["HSE06 single point with band energies (11 atoms, 75 k-points, bands at 7 k-points, spin-polarised): 49 s on 16 vCPUs (AMD EPYC).", "r²SCAN+U single point with independent-particle optics, 2 runs (11 atoms, 8×8×8 k-mesh, spin-polarised): 77 s (1 k-point for the optics, 32 empty bands) and 8.9 min (45 empty bands) on 4 vCPUs (AMD EPYC).", "Together these used 54 vCPU-minutes."]}}